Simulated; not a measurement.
{"formula": "YFe2AlC", "space_group": "Cmcm", "property": "altermagnetism and spin splitting", "method": {"name": "r²SCAN", "program": "dft", "known_error": "Its classing of a given order agreed with a second analysis for all 137 antiferromagnets in our tests, so it is as sure as the calculated order and structure."}, "notes": ["These values belong to the calculated collinear order, which may well not be the real one, and another order would have others.", "The remaining notes are on the crystal's structure and ground state.", "r²SCAN puts the magnetic metals Cr, Fe and Co too low in energy beside many of their compounds, so one that has been made can seem unstable, most of all where that element is among its competing phases.", "r²SCAN can give a metal moments that are too large, or that the real one lacks, and can choose the wrong order."], "structure": {"cell": {"a": 3.602, "b": 10.886, "c": 7.322}, "sites": [["Y", "4c", 0, 0.462, 0.25], ["Fe", "8f", 0, 0.1639, 0.0508], ["Al", "4c", 0, 0.7355, 0.25], ["C", "4a", 0, 0, 0]], "relaxed_in": "r²SCAN", "starting_structure": "a calculated one from the Alexandria database"}, "values": {"is_altermagnet": false, "largest_spin_moment_within_a_sphere_μB": 1.96, "best_other_order_less_best_altermagnet_meV_per_magnetic_atom": -159}, "ground_state": {"method": "r²SCAN", "program": "dft", "energy_above_hull_meV_per_atom": 97, "magnetic_order": "antiferromagnetic"}, "notes_on_the_results": {"notes": ["In the calculated order, spins are parallel out to 3.60 Å, and opposed in all of the Fe–Fe pairs at 3.64 Å and in none at 4.41 Å. The real crystal's pattern can be another.", "It isn't an altermagnet, since a translation takes one spin's atoms to the other's, which makes the two spins' bands the same at every k-point. Of the orders that were searched, the best altermagnet lies 159 meV per Fe higher. That compares the best order of each sort on the structure and k-points of the search's rougher runs, and so leaves out what each gains by relaxing."]}}